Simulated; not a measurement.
{"formula": "PtAs2", "space_group": "Pa-3", "property": "an insulator's gap by self-consistent GW, with excitons in the screening", "method": {"name": "QSGW with the vertex, starting from the crystal as relaxed in r²SCAN", "program": "VASP 6.6.1; our DFT code", "as_run": ["QSGW with the vertex, by VASP on top of our DFT code's G₀W₀, on the structure that r²SCAN relaxed in our DFT code, without spin–orbit coupling or phonons. Starting from HSE06, the levels and orbitals are iterated in both G and the screening, first plainly and then with the attraction between electrons and holes in the screening."], "by_quantity": ["band gap, least direct gap: QSGW with the vertex"], "in_general": "Quasiparticle self-consistent GW, with a vertex that adds the attraction between electrons and holes to its screening, and so removes most of plain QSGW's excess. A like method missed measured gaps by 0.3 eV on average over 101 crystals (Großmann and colleagues, 2025). Spin–orbit coupling and phonons, which both narrow gaps, are left out. Our DFT code calculates the first step and VASP the further cycles. Our own scripts extrapolate the first step in plane waves and k-points, add the cycles' change, corrected for their coarse mesh, and interpolate onto denser bands."}, "notes": ["QSGW with the vertex, by VASP on top of our DFT code's G₀W₀, on the structure that r²SCAN relaxed in our DFT code, without spin–orbit coupling or phonons. Starting from HSE06, the levels and orbitals are iterated in both G and the screening, first plainly and then with the attraction between electrons and holes in the screening.", "The attraction between electrons and holes makes the electrons screen more strongly, and that is what narrows the gap.", "Spin–orbit coupling on Pt can narrow the gap by tenths of an eV or more where its p or d states form a band edge, above all a degenerate one."], "values": {"band_gap_by_QSGW_with_the_vertex_in_eV": 0.44, "least_direct_gap_by_QSGW_with_the_vertex_in_eV": 1.24}, "structure": {"cell": {"a": 6.009}, "sites": [["Pt", "4a", 0, 0, 0], ["As", "8c", 0.384, 0.384, 0.384]], "relaxed_in": "r²SCAN", "starting_structure": "a measured one from the Crystallography Open Database"}, "notes_on_the_results": {"notes": ["Band gap by QSGW with the vertex: 0.44 eV, indirect, from a point near k = (0.37, 0.37, 0) to R. The least direct gap is 1.24 eV, at R. Here k is in the reciprocal axes of the conventional cell.", "Between the two edge states HSE06 gives a gap of 0.61 eV, one step of GW from it gives 0.68, QSGW gives 0.49 and QSGW with the vertex gives 0.44.", "Convergence: the first step is our DFT code's, extrapolated in its k-mesh and basis, with a remainder that is fitted to higher cutoffs in small cells. What the cycles add to it is VASP's, on 8 k-points with the screening cut off at 100 eV. A cutoff of 140 eV with more empty bands iterated, on a coarser mesh, changes that by −0.01 eV, which is included. The vertex's step is from 8 k-points, with 40 filled bands and 31 empty ones. The numerical error is about ±0.18 eV, its largest part from the first step's extrapolations."], "on_the_method": {"caveats": ["The vertex's step is from 8 k-points, with 40 filled bands and 31 empty ones. The numerical error is about ±0.18 eV, its largest part from the first step's extrapolations."], "uncertainty_of_the_calculation": {"band gap": "0.18 eV"}}}, "run_times": {"this_calculation": ["Our DFT code, G₀W₀@HSE06 quasiparticle energies with their ground state, 5 runs (12 atoms): from 1.7 min (2 k-points, 626 bands, 105 eV screening cutoff) to 16 min (54 k-points, 589 bands, 100 eV screening cutoff) on 16 vCPUs, summing to 47 min.", "Our DFT code, G₀W₀@HSE06 quasiparticle energies with their ground state (12 atoms, 2 k-points, 589 bands, 100 eV screening cutoff): 3.7 min on 4 vCPUs (AMD EPYC).", "Our DFT code, r²SCAN single point with band energies (12 atoms, 5×5×5 k-mesh, bands at 8 k-points): 7 s on 4 vCPUs (AMD EPYC)."]}}